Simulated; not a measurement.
{"formula": "SnCl2", "space_group": "Pnma", "property": "relaxed structure and ground state", "method": {"name": "LAK", "program": "VASP 6.6.1", "in_general": "The crystal is relaxed with density functional theory in VASP, a plane-wave PAW code, using LAK, a meta-GGA functional, with spin. DFT starts from a learned potential's guess (PET-MAD or PET-OMat) where that lies near the starting structure, and from the starting structure too where the guess goes far. A few collinear magnetic orders are tried wherever a moment survives, and the relaxation keeps the starting symmetry unless such an order lowers it. All this is at 0 K, for perfectly ordered crystals, without zero-point energy, spin–orbit coupling, a Hubbard U or long-range dispersion forces. VASP gives the energies, forces and stresses, and our own optimiser moves the atoms and the cell, with the stress corrected for the finite cutoff."}, "caution": "Some of these results are doubtful; see the notes after them.", "values": {"volume_Å3_per_atom": 28.23, "density_g_per_cm3": 3.72, "formation_energy_eV_per_atom": -1.275, "band_gap_eV": 3.59, "least_direct_gap_eV": 3.76, "magnetic_order": "none"}, "structure": {"cell": {"a": 8.09, "b": 4.424, "c": 9.468}, "sites": [["Sn", "4c", 0.2313, 0.25, 0.066], ["Cl", "4c", 0.0285, 0.25, 0.8488], ["Cl", "4c", 0.1433, 0.25, 0.4247]], "relaxed_in": "LAK", "starting_structure": "a measured one from the Crystallography Open Database", "before_relaxation": {"space_group": "Pnma", "cell": {"a": 7.793, "b": 4.43, "c": 9.207}, "sites": [["Sn", "4c", 0.231, 0.25, 0.074], ["Cl", "4c", 0.022, 0.25, 0.845], ["Cl", "4c", 0.144, 0.25, 0.425]]}}, "measured": ["Measured at an unlisted temperature: a = 7.793 Å, b = 4.430 Å and c = 9.207 Å (Acta Crystallographica 14, 1002, 1961; COD 2310517). The relaxed volume is 6.6% larger. In the measured cell, the relaxed fractional coordinates put every atom within 0.08 Å of its measured place."], "notes_on_the_results": {"notes": ["Relaxed SnCl₂: space group Pnma, 12 atoms in the primitive cell, 28.23 Å³ per atom, 3.72 g/cm³", "Neighbours: Sn has 5 Cl (1 at 2.63, 2 at 2.78 and 2 at 3.16 Å) [1 more Cl at 3.33 Å]. Cl1 has 3 Sn (1 at 2.63 and 2 at 3.16 Å). Cl2 has 2 Sn at 2.78 Å (106° apart).", "The strongest bonds, judged by their lengths, form chains, and the shortest contact between those is Sn–Cl at 3.16 Å.", "Formation energy: −1.275 eV per atom, from grey Sn (space group Fd-3m) and Cl₂ molecules.", "Magnetism: no moments survive from a start with parallel spins.", "Band gap (LAK): 3.59 eV, indirect, from a point near k = (0, 0.33, 0) to the zone-boundary point k = (0.5, 0, 0.5). The least direct gap is 3.76 eV, at a point near k = (0.41, 0, 0.22). Here k is in the reciprocal axes of the conventional cell.", "With the PAW file Sn_sv_GW, LAK's forces can be rough on this run's grid, so the atoms' positions and the cell may be slightly off, and with them the gap and its edges' k-points."], "on_the_method": {"caveats": ["With the PAW file Sn_sv_GW, LAK's forces can be rough on this run's grid, so the atoms' positions and the cell may be slightly off, and with them the gap and its edges' k-points."]}}, "run_times": {"this_calculation": ["VASP, LAK single point (12 atoms, 16 k-points, spin-polarised, light settings): 4.2 min on 4 vCPUs (AMD EPYC).", "The learned potential PET-OMat, finite-difference Hessian to precondition DFT's relaxation, 2 runs (12 atoms): 11 to 14 s each on 4 vCPUs (AMD EPYC).", "VASP, LAK relaxation (12 atoms, 16 k-points, 19 steps): 40 min on 4 vCPUs (AMD EPYC).", "VASP, LAK relaxation (12 atoms, 60 k-points, 7 steps): 12 min on 16 vCPUs (AMD EPYC).", "VASP, LAK single point with band energies (12 atoms, 45 k-points, bands at 115 k-points): 9.7 min on 16 vCPUs (AMD EPYC).", "Together these used 8.8 vCPU-hours."]}}